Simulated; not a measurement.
{"material": "A monolayer of SnGeSe₂ (Ge and Se above, Sn and Se below), of SnS's type", "series": ["Monolayers of SnS's type, with X and Se above, Sn and Se below: the element X changes", "Monolayers of SnS's type, with Ge and Se above, X and Se below: the element X changes", "Monolayers of SnS's type, with Ge and X above, Sn and X below: the element X changes", "Monolayers of SnS's type, with Ge and X above, Sn and Se below: the element X changes", "Monolayers of SnS's type, with Ge and Se above, Sn and X below: the element X changes"], "method": "Plane-wave PAW DFT in VASP, with static nuclei and a dipole correction, for a free-standing layer. It's relaxed in r²SCAN+rVV10 at 600 eV and 10×10 k-points, and everything is relaxed again in each of r²SCAN, PBEsol and LDA. In LDA, in which some of its forms have small gaps, the energies of its path and forms are instead from single points on those structures, with 20×20 k-points. The polar form's lattice is relaxed. HSE06 gives single points on the r²SCAN+rVV10 structures, at 350 eV and 8×8 k-points. Levels are generalised Kohn–Sham ones, on the mesh and the lines of symmetry, or for HSE06 on its mesh and at the main method's edges and valleys. Spin–orbit coupling is left out unless it's named, and starts with spin were tried in r²SCAN+rVV10. The layer's type of structure is assumed, and it may never have been made in that form. The polar form is tested by shaking it and relaxing it again without symmetry, in one cell. A reversal is the same in every cell, on the polar form's lattice. Its path is a climbing-image elastic band without symmetry, by way of the lowest of several forms that lie midway between the polarities. Any other of those that lies under that band's top gets a band too, and the lowest top, to within 1%, is the barrier. It's tested for a lower way beside it, by its curvatures or, if it's a midway form, by a shake. HSE06's barrier is only the highest of its energies at the summits and wells of r²SCAN+rVV10's path, and not its own saddle's. Real layers switch by nuclei and moving walls, so the barrier gives no coercive field or Curie temperature. The FFT grids are set by hand, so that compared runs share them, and VASP warns wherever one is under its accurate size.", "definitions": "The layer has two puckered planes, in a rectangular cell of 4 atoms. Its polar shift is the metals' along x (armchair), against the chalcogens that they face across the layer. The polarisation is the dipole per area, from Berry phases on the straight way from no shift, and the effective charge is a metal's share of that dipole over the shift. The potential's step is the electrostatic potential in the vacuum above less that below, and so is positive where the dipole points up. An electron's vacuum level is that much higher below than above. The barrier is the top of the path over the polar form, with that form's lattice held. A free lattice could instead turn its polar axis by way of the form with the shift along the diagonal, which lies far lower.", "known_errors": ["Against measurements, r²SCAN+rVV10's mean absolute error, as a share of their mean, is 0.4% for lattice constants (16 values; 8% in changes between like cases, with 15 of 16 the right way; mark met); 21% for polar displacements in the types of NbOI₂ and CuInP₂S₆ (8 values, mostly too low; 33% in changes between like cases, with 5 of 5 the right way; mark missed); 5% for the metals' pairing in NbOI₂'s type (3 values, mostly too high; 16% in changes between like cases, with 3 of 3 the right way; mark met); and it's right on whether one cell is polar, antipolar or centred for 17 of 17 compounds (mark met). The marks are our own, and were set beforehand. Nearly all those measurements are of bulk crystals, and some at room temperature. They don't include the lattices of SnS, SnSe, GeS or GeSe, on which the methods differ far more.", "Polarisations and barriers weren't checked against measurements. In an early sample of these monolayers, r²SCAN+rVV10's barriers differ from the RPA's by 4.6% (4 cases, mostly above, and 8% at worst). A barrier depends steeply on the lattice. Repeats with other shakes and four times the search found no lower form, and moved the relaxed barriers by up to 0.2 meV a cell in SnS, GeSe and In₂Se₃, and 2.5 meV (0.9%) in CuInP₂S₆.", "In an early sample, Quantum ESPRESSO differs from VASP by 0.1% (2 cases, mostly below, and 0.8% at worst) in the polarisation, and 3.0% (2 cases, and 47% at worst) in the barrier. Each such percentage is the sum of the differences' sizes over the sum of the values'. A later case can differ by more than the sample's worst.", "Band edges and gaps weren't checked against measurements. These methods' gaps, HSE06's included, are usually under a free layer's quasiparticle gap."], "verdict": {"r²SCAN+rVV10": "The polar form is a local minimum.", "r²SCAN": "The polar form is a local minimum.", "PBEsol": "The polar form is a local minimum.", "LDA": "The polar form is a local minimum.", "methods_agree_on_whether_it_has_a_stable_polar_form": "yes"}, "form_relaxed_from_a_polar_start": {"r²SCAN+rVV10": {"lattice_A": [4.599, 3.956], "thickness_A": 2.78, "polar_shift_A": 0.499}, "r²SCAN": {"lattice_A": [4.748, 3.931], "thickness_A": 2.78, "polar_shift_A": 0.578}, "PBEsol": {"lattice_A": [4.247, 4.073], "thickness_A": 2.68, "polar_shift_A": 0.259}, "LDA": {"lattice_A": [4.197, 4.04], "thickness_A": 2.66, "polar_shift_A": 0.245}, "r²SCAN+rVV10_bonds_A": ["Sn: 1 Se at 2.70, 2 Se at 2.76, 2 Se at 3.36", "Ge: 1 Se at 2.52, 2 Se at 2.61, 2 Se at 3.51"], "polarisation_pC_per_m": {"r²SCAN+rVV10": 410.0, "r²SCAN": 441.0, "PBEsol": 252.0, "LDA": 251.0, "HSE06": 406.0}, "effective_charge_e": {"r²SCAN+rVV10": 4.7, "r²SCAN": 4.4, "PBEsol": 5.3, "LDA": 5.4, "HSE06": 4.6}, "potential's_step_V": {"r²SCAN+rVV10": -0.392, "r²SCAN": -0.387, "PBEsol": -0.395, "LDA": -0.386, "HSE06": -0.404}, "gap_eV": {"r²SCAN+rVV10": 1.341, "r²SCAN": 1.454, "PBEsol": 0.813, "PBEsol with spin–orbit coupling": 0.773, "LDA": 0.766, "HSE06": 1.586}, "valence_and_conduction_edges_against_the_vacuum_above_eV": {"r²SCAN+rVV10": [-5.053, -3.712], "r²SCAN": [-5.19, -3.736], "PBEsol": [-4.574, -3.761], "PBEsol with spin–orbit coupling": [-4.557, -3.784], "LDA": [-4.689, -3.923], "HSE06": [-5.18, -3.594]}, "their_places": {"r²SCAN+rVV10": ["0.78 of the way from Γ to X", "Y"], "PBEsol with spin–orbit coupling": ["0.80 of the way from Γ to X", "0.85 of the way from Γ to Y"], "HSE06": ["0.78 of the way from Γ to X", "Y"]}}, "other_forms'_energies_on_that_lattice_meV_per_cell": {"with no polar shift": {"r²SCAN+rVV10": 332.49, "r²SCAN": 483.58, "PBEsol": 53.96, "LDA": 46.13, "HSE06": 312.97}, "with the shift turned along y": {"r²SCAN+rVV10": 296.44, "r²SCAN": 440.73, "PBEsol": 33.9, "LDA": 29.04}, "with the cell's two metals shifted opposite ways": {"r²SCAN+rVV10": 132.28, "r²SCAN": 155.98, "PBEsol": "relaxes to the polar form", "LDA": "relaxes to the polar form"}, "relaxed from a start with the two planes slid opposite ways, and the metals close together between the chalcogens": {"r²SCAN+rVV10": 12.07, "r²SCAN": 1.26, "PBEsol": 142.31, "LDA": 170.21}}, "other_forms'_energies_on_their_own_lattices_meV_per_cell": {"with no polar shift": {"r²SCAN+rVV10": 128.11, "r²SCAN": 158.89, "PBEsol": 35.96, "LDA": 31.0}, "with the shift along the diagonal": {"r²SCAN+rVV10": 53.47, "r²SCAN": 72.37, "PBEsol": 8.81, "LDA": 7.77}}, "reversal_with_the_lattice_held": {"barrier_meV_per_cell": {"r²SCAN+rVV10": 288.33, "r²SCAN": 404.32, "PBEsol": 33.97, "LDA": 29.14, "HSE06": 275.4}, "methods_agree_that_the_top_is_above_the_polar_form": "yes", "route": {"r²SCAN+rVV10": "Relaxed along its whole length. At its top the upper and lower metals' shifts are 0.04 and −0.23 Å along x, and their mean is 0.23 Å along y.", "r²SCAN": "Relaxed along its whole length. At its top the upper and lower metals' shifts are 0.03 and −0.32 Å along x, and their mean is 0.24 Å along y.", "PBEsol": "Relaxed along its whole length. At its top the shift is turned along y.", "LDA": "Relaxed along its whole length. At its top the shift is turned along y."}, "r²SCAN+rVV10_path": {"distance_over_all_atoms_A": [0.0, 0.18, 0.4, 0.64, 0.84, 1.02, 1.25, 1.5, 1.68, 1.87], "energy_meV_per_cell": [0.0, 42.0, 132.3, 134.0, 146.0, 217.2, 288.3, 191.3, 58.2, 0.0], "polar_shift_A": [0.5, 0.42, 0.27, 0.11, 0.14, 0.09, -0.09, -0.26, -0.39, -0.5], "bonds_at_the_top_A": ["Sn: 1 Se at 2.66, 1 Se at 2.81, 1 Se at 2.91, 1 Se at 3.18, 1 Se at 3.26", "Ge: 1 Se at 2.48, 1 Se at 2.75, 1 Se at 2.84, 1 Se at 3.26, 1 Se at 3.34"], "largest_force_left_at_the_top_eV_per_A": 0.016}}, "other_forms_in_larger_cells": {"search": "The learned potential PET-MAD relaxed 96 shaken starts in cells of 1×1, 2×1, 1×2, 3×1 and 2×2, on the polar form's lattice. It found no other form lower than 10 meV an atom above the polar one."}, "r²SCAN+rVV10_structure_relaxed_from_a_polar_start": {"cell_A": [[4.5985, 0.0, 0.0], [0.0, 3.9565, 0.0], [0.0, 0.0, 17.0]], "fractional_positions": {"Ge": "0.1082 0.0000 0.5817", "Sn": "0.5912 0.5000 0.4183", "Se": "0.4783 0.5000 0.5743; 0.0041 0.0000 0.4363"}}, "run_times": ["r²SCAN+rVV10 relaxation in VASP, 11 runs (4 atoms): 278 to 1,030 s each on 16 vCPUs (AMD EPYC, Intel Xeon).", "r²SCAN+rVV10 single point and bands in VASP (4 atoms): 181 s on 32 vCPUs (AMD EPYC).", "r²SCAN+rVV10 relaxation in VASP (4 atoms): 652 s on 8 vCPUs (AMD EPYC).", "r²SCAN+rVV10 elastic band in VASP, 2 runs (4 atoms): 1,947 to 2,285 s each on 32 vCPUs (AMD EPYC, Intel Xeon).", "r²SCAN+rVV10 Berry phases in VASP (4 atoms): 552 s on 32 vCPUs (AMD EPYC).", "r²SCAN relaxation in VASP, 10 runs (4 atoms): 179 to 1,293 s each on 16 vCPUs (AMD EPYC, Intel Xeon).", "r²SCAN single point and bands in VASP (4 atoms): 111 s on 32 vCPUs (AMD EPYC).", "r²SCAN relaxation in VASP (4 atoms): 453 s on 8 vCPUs (AMD EPYC).", "r²SCAN elastic band in VASP, 3 runs (4 atoms): 535 to 2,055 s each on 32 vCPUs (AMD EPYC, Intel Xeon).", "r²SCAN Berry phases in VASP (4 atoms): 358 s on 32 vCPUs (AMD EPYC).", "PBEsol relaxation in VASP, 9 runs (4 atoms): 71 to 908 s each on 8 vCPUs (AMD EPYC).", "PBEsol single point and bands in VASP (4 atoms): 124 s on 16 vCPUs (AMD EPYC).", "PBEsol single point and bands with spin–orbit coupling in VASP (4 atoms): 475 s on 32 vCPUs (AMD EPYC).", "PBEsol relaxation in VASP, 2 runs (4 atoms): 350 to 452 s each on 16 vCPUs (AMD EPYC).", "PBEsol elastic band in VASP (4 atoms): 1,270 s on 32 vCPUs (AMD EPYC).", "PBEsol Berry phases in VASP (4 atoms): 388 s on 16 vCPUs (AMD EPYC).", "LDA relaxation in VASP, 9 runs (4 atoms): 73 to 696 s each on 8 vCPUs (AMD EPYC, Intel Xeon).", "LDA single point and bands in VASP (4 atoms): 104 s on 16 vCPUs (AMD EPYC).", "LDA relaxation in VASP, 2 runs (4 atoms): 434 to 492 s each on 16 vCPUs (AMD EPYC).", "LDA elastic band in VASP (4 atoms): 1,037 s on 32 vCPUs (Intel Xeon).", "LDA Berry phases in VASP (4 atoms): 241 s on 16 vCPUs (Intel Xeon).", "LDA single points in VASP, 9 runs (4 atoms): 71 to 147 s each on 16 vCPUs (AMD EPYC, Intel Xeon).", "LDA single points in VASP, 9 runs (4 atoms): 65 to 151 s each on 32 vCPUs (AMD EPYC, Intel Xeon).", "HSE06 single point in VASP, 3 runs (4 atoms): 732 to 2,095 s each on 32 vCPUs (AMD EPYC, Intel Xeon).", "r²SCAN+rVV10 single points with spin in VASP, 2 runs (4 atoms): 518 to 887 s each on 16 vCPUs (AMD EPYC).", "HSE06 Berry phases in VASP (4 atoms): 1,655 s on 16 vCPUs (AMD EPYC).", "a search for other forms with the learned potential PET-MAD (16 atoms): 64 s on 16 vCPUs (AMD EPYC)."]}